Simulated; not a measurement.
{"formula": "La2FeAuC", "space_group": "P4/mmm", "property": "magnetic moments under pressure", "method": {"name": "r²SCAN, from cells of slightly less and more volume with the shape and atoms relaxed, at 0 K", "program": "dft", "known_error": "In our tests of r²SCAN on three strongly magnetic metals, the net moment's fall with pressure was within 12% of the measured one in two of them, but three times too small in YFe₂, and in 29 crystals whose d ln m/d ln V was 1 or more, another meta-GGA found no magnetic order in half, and typically differed by a factor of two in the rest."}, "notes": ["The values leave out spin–orbit coupling.", "The remaining notes are on the crystal's structure and ground state.", "r²SCAN puts the magnetic metals Cr, Fe and Co too low in energy beside many of their compounds, so one that has been made can seem unstable, most of all where that element is among its competing phases.", "r²SCAN can give a metal moments that are too large, or that the real one lacks, and can choose the wrong order."], "structure": {"cell": {"a": 5.359, "c": 3.776}, "sites": [["La", "2e", 0, 0.5, 0.5], ["Fe", "1a", 0, 0, 0], ["Au", "1c", 0.5, 0.5, 0], ["C", "1b", 0, 0, 0.5]], "relaxed_in": "r²SCAN", "starting_structure": "a calculated one from the Alexandria database"}, "values": {"log_moment_slope_with_log_volume": 0.97, "hydrostatic_bulk_modulus_GPa": 86.1}, "ground_state": {"method": "r²SCAN", "program": "dft", "energy_above_hull_meV_per_atom": 55, "magnetic_order": "antiferromagnetic"}, "notes_on_the_results": {"notes": ["With 2% less and more volume (steps of 0.02 in ln V), and the shape and atoms relaxed, in the same magnetic order, the pressure changes by +1.79 and −1.65 GPa, which is a bulk modulus of 86.1 GPa. Each 1% of volume changes a by 0.36% and c by 0.28%.", "The integral of the spin density's size, which is 0.61 μB per atom, changes by −1.94% when squeezed and by +1.92% when stretched, so d ln m/d ln V is 0.97."]}, "run_times": {"this_property": ["r²SCAN relaxation in a fixed cell, 5 runs (10 atoms, 392 k-points, spin-polarised, 1 step): 6 to 25 s each on 16 vCPUs, summing to 52 s."]}}